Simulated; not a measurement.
{"formula": "BiPdPtO6", "space_group": "P-31c", "property": "relaxed structure and formation energy", "method": {"name": "r²SCAN", "program": "dft", "known_error": "On oxides and halides in our tests, it missed measured formation enthalpies by 0.07 eV per atom and volumes by 1% on average. Its competing phases and elements may have used any of our builds. Put on one zero, their energies agreed within 0.13 meV per atom in nine of ten, but about one magnetic run in fifty ended in another state."}, "notes": ["A learned potential took the relaxation's first steps, and DFT finished it. No distortion of lower symmetry was looked for, except any that an order of spins or orbitals brings, so the crystal may be unstable against one.", "The values with spin–orbit coupling rest on a further run, with no atom moved. All the others leave it out. In our tests on four compounds of Pb, formation energies lay 0.12 eV per atom below measured enthalpies on average without the coupling, and 0.03 below with it.", "The hull is built from a list of measured and predicted phases of these elements, in the same method. Most of those were relaxed by a learned potential and then loosely by DFT, which in a few left the potential's cell as it was.", "In our tests the cohesive energies of 22 transition metals missed by 0.4 eV per atom on average, and a compound carries its elements' errors in proportion.", "Without spin–orbit coupling, which lowers free atoms of Tl, Pb, Bi and Po, the cohesive energy is too high.", "The states at the Fermi level are averaged over about 0.1 eV.", "Our list of phases has no other structure of this formula, so none was compared."], "values": {"formation_energy_eV_per_atom": -0.736, "energy_above_hull_meV_per_atom": 39, "cohesive_energy_eV_per_atom": 3.97, "band_gap_eV": 0.0, "states_at_fermi_level_per_eV_per_atom": 0.23, "unenhanced_sommerfeld_coefficient_mJ_per_K2_per_mol_of_atoms": 0.54, "density_g_per_cm3": 9.0, "volume_Å3_per_atom": 12.43, "magnetic_order": "none", "formation_energy_with_spin_orbit_eV_per_atom": -0.694, "band_gap_with_spin_orbit_eV": 0.0, "states_at_fermi_level_with_spin_orbit_per_eV_per_atom": 0.27, "dimensions_of_bonding": 3, "is_polar": false, "nearest_neighbours_Å": {"Pd–O": 1.99, "Pt–O": 1.99, "Bi–O": 2.29}, "neighbours": {"Bi": "6 O at 2.29 Å [BiO₆ octahedron]", "Pd": "6 O at 1.99 Å [PdO₆ octahedron, angles 81 to 93°]", "Pt": "6 O at 1.99 Å [PtO₆ octahedron, angles 81 to 93°]", "O": "1 Pt at 1.99 Å, 1 Pd at 1.99 Å (Pt–O–Pd 99°) and 1 Bi at 2.29 Å"}, "shortest_distances_of_other_pairs_Å": {"Pd–Pt": 3.02, "Bi–Pd": 3.83, "Bi–Pt": 3.83}, "lowest_mixture_of_other_formulas": [{"formula": "Bi3Pt3O11", "space_group": "Pn-3", "share_of_atoms": 0.63, "formation_energy_eV_per_atom": -0.992, "structure_is_from": "the Materials Project"}, {"formula": "PdO2", "space_group": "Pnnm", "share_of_atoms": 0.333, "formation_energy_eV_per_atom": -0.449, "structure_is_by_analogy": true}, {"formula": "O2", "space_group": "C2/m", "share_of_atoms": 0.037, "formation_energy_eV_per_atom": -0.028, "structure_is_from": "the Materials Project"}], "energy_above_that_mixture_meV_per_atom": 39}, "structure": {"cell": {"a": 5.231, "c": 9.441}, "sites": [["Bi", "2b", 0, 0, 0], ["Pd", "2c", "1/3", "2/3", 0.25], ["Pt", "2d", "2/3", "1/3", 0.25], ["O", "12i", 0.0004, 0.3632, 0.6354]], "relaxed_in": "r²SCAN", "before_relaxation": {"source": "a calculated one from the Alexandria database", "space_group": "P-31c", "cell": {"a": 5.303, "c": 9.619}, "sites": [["Bi", "2b", 0, 0, 0], ["Pd", "2c", "1/3", "2/3", 0.25], ["Pt", "2d", "2/3", "1/3", 0.25], ["O", "12i", 0.0017, 0.3661, 0.6352]]}}, "notes_on_the_results": {"notes": ["Through its 6 O, Bi shares corners with 6 Pd and 6 Pt. Through its 6 O, Pd shares edges with 3 Pt, and corners with 6 Bi. Through its 6 O, Pt shares edges with 3 Pd, and corners with 6 Bi.", "The formation energy is relative to rhombohedral Bi, fcc Pd (ferromagnetic in r²SCAN, unlike the real metal; the moments lower that metal by about 10 meV per Pd atom), fcc Pt and O₂ molecules.", "No lower state came from starting with parallel or opposed spins.", "It has no gap, as the valence and conduction bands overlap, by at least 0.47 eV.", "With spin–orbit coupling it has no gap, as the valence and conduction bands overlap by at least 0.47 eV. Without it there is none, as they overlap by at least 0.47 eV. The two overlaps come from different k-points, so a change in them needn't all be the coupling's."]}, "run_times": {"relaxation_and_ground_state": ["The learned potential PET-MAD, first guess at the structure, which DFT may not use (18 atoms): 13 s on 4 vCPUs (Intel Xeon).", "r²SCAN single point, 10 runs (18 atoms): from 11 s (108 k-points, light settings) to 28 s (108 k-points, spin-polarised, light settings) on 4 vCPUs (AMD EPYC), summing to 3.1 min.", "r²SCAN single point, 6 runs: from 12 s (36 atoms, 48 k-points, spin-polarised, light settings) to 19 s (36 atoms, 54 k-points, spin-polarised, light settings) on 16 vCPUs (AMD EPYC), summing to 95 s.", "r²SCAN relaxation (18 atoms, 196 k-points, 6 steps): 13 s on 16 vCPUs (AMD EPYC).", "r²SCAN single point with band energies, 4 runs (18 atoms, 320 k-points): from 9 s (bands at 21 k-points) to 24 s (bands at 440 k-points) on 16 vCPUs (AMD EPYC), summing to 57 s.", "r²SCAN single point with density of states (18 atoms, 108 k-points, 864-point k-mesh for the density of states): 10 s on 16 vCPUs (AMD EPYC).", "r²SCAN+SOC single point with density of states (18 atoms, 108 k-points, 864-point k-mesh for the density of states): 32 s on 16 vCPUs (AMD EPYC).", "r²SCAN+SOC single point with band energies (18 atoms, 108 k-points, bands at 11 k-points): 16 s on 16 vCPUs (AMD EPYC).", "Together these used 73 vCPU-minutes."]}}